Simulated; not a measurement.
{"title": "A matched pair for the selective deposition of HfO₂: HfCp(NMe₂)₃, with Hhfac as the inhibitor, on W(110) and on Si₃N₄", "precursor": "HfCp(NMe₂)₃ [(cyclopentadienyl)tris(dimethylamido)hafnium]", "inhibitor": "Hhfac [hexafluoroacetylacetone (enol)]", "co-reactant": "H₂O [water]", "series": ["Selective deposition: each precursor, after Hhfac [hexafluoroacetylacetone (enol)], on two surfaces. The first is bare W(110), and the second is amorphous Si₃N₄ with 4.3 NH₂ and 4.3 NH per nm²", "Selective deposition: HfCp(NMe₂)₃ [(cyclopentadienyl)tris(dimethylamido)hafnium], after each inhibitor, on two surfaces. The first is bare W(110), and the second is amorphous Si₃N₄ with 4.3 NH₂ and 4.3 NH per nm²"], "method": "Plane-wave PAW DFT, on periodic slabs. Learned potentials quenched any glass and proposed the poses and paths, and r²SCAN+rVV10 refined the lowest, so it gives the structures, bond lengths and charges. The other functionals' energies are single points on those structures, with hybrids only where the slab has a gap. A lower pose or path may exist, and only a few sorts of first reaction were searched. On a layer those were up to three sorts at what is left of the surface, and one attack on the inhibitor.", "known_errors": "Such calculations failed our test of whether they predict a measured selectivity. A kinetic rule, which we fixed beforehand, turned their energies into a call of growth on one surface, on the other, or with no selectivity. It was right for 22 of 50 published cases (44%), where always saying “no selectivity” is right for 25. Of the 25 selective cases it got 6 and had 3 backwards, and it called 9 of the other 25 selective. Where all the functionals agreed it was right for 19 of 38. On 24 further cases it got 11, as does that same guess. This tests the slabs, the energies and that rule together, and says nothing of any one energy's accuracy. The simpler comparisons of rates that are given here weren't tested themselves, and neither they nor the methods' agreement should be read as a forecast of whether or where a film grows. Each surface is one small, ideal patch, which is taken to stay as it is. A rate is that of the most reactive site that was found, however scarce, so a face with few such sites can seem as reactive as one with many. Steps, grain boundaries, dirt, later reactions, the precursor's decomposition in the gas and the growth of nuclei are left out, so a ratio of first steps' rates isn't a film's selectivity. This method's transition states missed our check against measurements: r²SCAN+rVV10 put 18 of 19, mostly of small molecules on silicon and metals, lower against the gas than experiments do, and was off by 0.38 eV on average (76% of their mean size, or 3.7 decades in a rate at 250 °C), and rev-vdW-DF2 by 0.30 eV (59%). A second check judged r²SCAN+rVV10's mean errors by pass marks that we fixed beforehand. Its measurements are mostly of small molecules, and its desorptions mostly of weakly bound ones, near 200 K. The 55 free-energy barriers to desorption from metals were 22% off, mostly too high, which passes, but is no better than guessing one value for all (rev-vdW-DF2 was 30% off, mostly too low, and misses). Without Au and Ag r²SCAN+rVV10's error is 32%, which would miss. The 31 on bare oxides and graphite were 18% off, which passes (rev-vdW-DF2 was 29% off, and misses). The 20 prefactors of desorption were 1.5 decades off, mostly too high, which only just passes, but is no better than guessing one value for all. The 16 free-energy barriers to a first reaction on metals were 26% off, mostly too low, which misses (rev-vdW-DF2 was 26% off, mostly too low, and misses). The 14 free-energy barriers to a layer's decomposition on metals were 51% off, mostly too high, which misses, and is no better than guessing one value for all (rev-vdW-DF2 was 50% off, and misses). The worst was four times too high, in a perfect layer that left its fragments no free site, and 3 more layers gave no value. The 10 chances that a precursor reacts at a collision were 4.2 decades off, too high in 8, which misses, and is no better than guessing one value for all (rev-vdW-DF2 was 4.0 decades off, too high in 8, and misses). About half of those references are our estimates from the dose that saturates a face, whereas the calculation is for its best site. The 12 chances that H₂ or CH₄ reacts at a collision with a metal were 1.6 decades off, too high in 12, which passes (rev-vdW-DF2 was 1.0 decades off, too high in 10, and passes). The 43 full layers' densities were 27% off, which misses. On metals the outcome was right for 42 of 43 molecules that react on heating, and 18 of 27 that leave whole, which misses. Another 5 of its slowest cases hadn't ended. No rate was checked for a precursor of Mo, Ru or Hf, on a native oxide, or for any precursor on a layer. The Si₃N₄ slab isn't in its lowest form. The values here count from the slab as it was prepared, unless they say otherwise.", "definitions": "Energies are electronic ones, in eV, with no zero-point term. A binding energy, a top and a reaction energy count from the surface and the molecule apart, and are negative where they lie lower. A reaction's top is its highest saddle, or what stands in for one, and its products may lie higher still. Its barrier is that top above the whole molecule's bound state, as it's given. No barrier was searched between that state and the gas or a path's start, so the desorption barrier is taken as the binding's size. A reaction's values are those of the site where its path was followed, and its product may lie lower at another. A table of the fastest reaction's rates takes each method's own fastest at each temperature. But on a layer each reaction's way in from the gas was followed too, and gives the top where it's the harder step. A layer's loss counts from the intact layer, with any co-reactant apart. It's that of one of the better-held molecules, so a weaker one may go sooner, and the last ones later. A method that has no value for it is given r²SCAN+rVV10's in the fates. Those and the uptakes are a freshly dosed layer's, before any co-reactant. A star marks what is bound to the surface, and ·H a molecule or ligand that has taken up a hydrogen.", "rates": {"about": "Rates are by transition-state theory, from each named method's energies on r²SCAN+rVV10's structures, with a value for each temperature. The spread is the range of the methods' logarithms. rev-vdW-DF2 and optB88-vdW are close kin, so their agreement shows little. Gases are ideal, with their translation, rigid rotation, symmetry number and spin. Calculated vibrations are r²SCAN+rVV10's harmonic ones, of the whole molecule and of the surface's light atoms that it engages. A small imaginary one counts as real, and any under 50 cm⁻¹ is raised to that. Estimated vibrations come from a rule of ours, which turns a gas's rigid motions into soft vibrations and is fitted to calculated ones, so their prefactors are only typical ones. On 919 calculated states, most of them outside that fit, it misses the free energy's thermal part by 12% on average (about 13-fold in a rate at 280 °C), and by far more with bulky ligands, so it's shifted to match a like calculated state where there is one. For a bulky precursor that is bonded or reacting on an insulator's layer, that shift instead comes from fits of ours to how tightly its structure is held, made on about 4,000 calculated states. With each face left out in turn, they miss those states' thermal part by 5% on average (about threefold in a rate at 250 °C). They're less sure in the most crowded states, and at a top that is no saddle. On a conductor's layer the same fits are used, and are less sure, since they were made on insulators. They're corrected there by half of their mean miss on the clean face, for that precursor or else for others. Every site is taken to cover 0.2 nm², to match the calculated one, to ignore its neighbours and to trap each molecule that strikes it while it's empty. Desorption follows from that by detailed balance. “At once” marks a constant over kT/h, about 10¹³ s⁻¹, where this theory fails and no spread is given. A reaction's rate is how fast an unreacted site is converted for good, if that were its only reaction. A product can fall back until its by-product leaves, or until a further step uses it up, which is assumed to take a second. Only the time that a site spends unreacted is counted, so a rate can exceed that step's. A reaction with no barrier, whose product lies below the bound molecule, is taken straight from the gas, with no wait as that molecule, so its rate is an upper limit. A layer's group that leaves as a molecule counts as lost only once it's in the gas. An H atom that splits off an arriving molecule on a metal is assumed not to return. The rate includes the wait for a molecule, so it can't exceed the collisions, and methods that all reach that limit may still differ on the barrier. Tunnelling, other conformers and a weakly bound molecule's free gliding are left out, so the spread isn't the whole error. These are single steps on an ideal face, and not rates of growth.", "celsius": [150, 250, 350], "pressures_Pa": {"precursor": 10, "inhibitor": 100, "co-reactant": 100}}, "surfaces": {"W(110)": {"is": "bare W(110)", "work_function_eV": {"r²SCAN+rVV10": 4.99}}, "Si₃N₄": {"is": "amorphous Si₃N₄ with 4.3 NH₂ and 4.3 NH per nm²", "note": "This is one patch of 1.2 nm² of one glass, whose sites differ from each other and from other patches'. Its top has tetrahedra that share an edge, which may be unusually reactive.", "slab's_band_edges_from_the_vacuum_eV": {"r²SCAN+rVV10": {"highest_filled": -4.53, "lowest_empty": -0.76}, "HSE06-D3(BJ)": {"highest_filled": -5.15, "lowest_empty": -0.75}}}}, "precursor_on_the_clean_surfaces": {"W(110)": {"doubts": ["Some of these results are doubtful; see the notes after them."], "whole_molecule": {"held_by": "3 bonds between its Hf and the face's W, 7 bonds between its C and the face's W and 2 bonds between its N and the face's W", "shortest_distances_Å": {"its Hf to the face's W": 2.91, "its C to the face's W": 2.22, "its N to the face's W": 2.3}, "its_most_stretched_bond": "Hf–C, by 90%", "bader_charge_of_the_bound_molecule_e": -1.34, "binding_energy_eV": {"r²SCAN+rVV10": -4.46, "rev-vdW-DF2": -3.85, "optB88-vdW": -3.6, "spread": "0.86 eV (19%)"}, "vibrations": "calculated", "desorption": {"log10_prefactor_per_second_at_250_C": 22.3, "log10_rate_constant_per_second": {"r²SCAN+rVV10": [-31.5, -21.2, -14.2], "rev-vdW-DF2": [-24.2, -15.3, -9.3], "optB88-vdW": [-21.2, -12.9, -7.2], "spread": [10.3, 8.3, 7.0]}}}, "fastest_reaction_by_r²SCAN+rVV10_at_250_C": {"equation": "HfCp(NMe₂)₃ → C₁₁H₂₂HfN₃* + H*, by C–H scission", "doubts": ["Its top is the highest structure on the lowest way through all that DFT's search calculated, and may be no true saddle.", "Some of these results are doubtful; see the notes after them."], "sort": "scission of one of its C–H bonds", "lengths_at_its_top_Å": {"C–H, parting": 1.48}, "bader_charge_of_the_gas's_atoms_at_its_end_e": -2.16, "barrier_eV": {"r²SCAN+rVV10": 0.51, "rev-vdW-DF2": 0.52, "optB88-vdW": 0.62, "spread": "0.11 eV (22%)"}, "vibrations": "calculated", "log10_prefactor_per_second_at_250_C": 12.9, "notes_on_the_results": {"doubts": ["An approximate top stands in for its transition state, so its rate is rough.", "On its path the molecule comes near its periodic image, so the values include that contact."]}}, "log10_rate_of_the_fastest_reaction_per_site_per_second": {"r²SCAN+rVV10": [4.1, 4.1, 4.0], "rev-vdW-DF2": [4.1, 4.1, 4.0], "optB88-vdW": [4.1, 4.1, 4.0], "spread": [0.0, 0.0, 0.0]}, "other_reactions": [{"equation": "HfCp(NMe₂)₃ → Hf(C₅H₅)(NMe₂)₂* + NMe₂*", "doubts": ["Some of these results are doubtful; see the notes after them."], "notes_on_the_results": {"doubts": ["On its path the molecule comes near its periodic image, so the values include that contact.", "Its reaction energy is that of a lower form of the product, to which no way was calculated."]}}, {"equation": "HfCp(NMe₂)₃ → Hf(NMe₂)₃* + C₅H₅*", "no_result": "DFT followed it, but its top, its product or its rate was unsound, so its values are left out. As calculated it wasn't clearly faster than those that are given, though it might be."}], "notes_on_the_results": {"doubts": ["The bound molecule comes within 2.2 Å of its periodic image, so its energy includes that contact.", "The bound molecule has a bond far longer than in the gas (Hf–C, by 90%), so it's only loosely called whole. Its binding, and the barriers that count from it, are those of a molecule that has already opened or partly come apart."]}}, "Si₃N₄": {"cell": "1.16 nm², 105 atoms before the gas, 1×1 k-points and 510 eV", "doubts": ["Some of these results are doubtful; see the notes after them."], "whole_molecule": {"held_by": "1 hydrogen bond between its N and the face's H", "shortest_distances_Å": {"its N to the face's H": 2.15}, "bader_charge_of_the_bound_molecule_e": 0.0, "binding_energy_eV": {"r²SCAN+rVV10": -1.09, "rev-vdW-DF2": -0.96, "optB88-vdW": -1.28, "HSE06-D3(BJ)": -1.22, "ωB97M-V": -1.21, "spread": "0.32 eV (29%)"}, "vibrations": "calculated", "desorption": {"log10_prefactor_per_second_at_250_C": 19.2, "log10_rate_constant_per_second": {"r²SCAN+rVV10": [7.5, 9.8, 11.3], "rev-vdW-DF2": [9.1, 11.1, 12.3], "optB88-vdW": [5.3, 8.0, 9.8], "HSE06-D3(BJ)": [6.1, 8.6, 10.3], "ωB97M-V": [6.1, 8.6, 10.3], "spread": [3.8, 3.1, 2.5]}}}, "fastest_reaction_by_r²SCAN+rVV10_at_250_C": {"equation": "N–H* + HfCp(NMe₂)₃ → N–Hf(C₅H₅)(NMe₂)₂* + HNMe₂", "sort": "exchange of its NMe₂ with the face's N–H", "lengths_at_its_top_Å": {"N–H, parting": 1.25, "H–N, forming": 1.35, "Hf–N, forming": 2.56}, "barrier_eV": {"r²SCAN+rVV10": 0.61, "rev-vdW-DF2": 0.66, "optB88-vdW": 0.67, "HSE06-D3(BJ)": 0.62, "ωB97M-V": 0.67, "spread": "0.06 eV (10%)"}, "reaction_energy_with_the_by_product_in_the_gas_eV": {"r²SCAN+rVV10": -0.83, "rev-vdW-DF2": -0.72, "optB88-vdW": -0.96, "HSE06-D3(BJ)": -1.06, "ωB97M-V": -1.0, "spread": "0.34 eV (41%)"}, "desorption_barrier_of_the_by_product_eV": {"r²SCAN+rVV10": 0.34, "rev-vdW-DF2": 0.2, "optB88-vdW": 0.33, "HSE06-D3(BJ)": 0.26, "ωB97M-V": 0.4, "spread": "0.20 eV (59%)"}, "vibrations": "calculated", "log10_prefactor_per_second_at_250_C": 11.1}, "log10_rate_of_the_fastest_reaction_per_site_per_second": {"r²SCAN+rVV10": [1.5, 0.4, -0.4], "rev-vdW-DF2": [-0.6, -1.3, -1.8], "optB88-vdW": [3.0, 1.6, 0.7], "HSE06-D3(BJ)": [2.8, 1.5, 0.6], "ωB97M-V": [2.2, 1.0, 0.2], "spread": [3.6, 2.9, 2.5]}, "other_reactions": [{"equation": "N–H* + HfCp(NMe₂)₃ → N–Hf(NMe₂)₃* + CpH", "doubts": ["Some of these results are doubtful; see the notes after them."], "r²SCAN+rVV10": {"reaction_energy_with_the_by_product_in_the_gas_eV": -0.12}, "notes_on_the_results": {"doubts": ["On its path the molecule comes near its periodic image, so the values include that contact."]}}, {"equation": "HfCp(NMe₂)₃ → HfC₁₁H₂₃N₃*, with new covalent bonds", "no_result": "DFT followed it, but its top, its product or its rate was unsound, so its values are left out. As calculated it wasn't clearly faster than those that are given, though it might be."}], "notes_on_the_results": {"doubts": ["The search for poses also met a reacted state at about -1.5 eV in r²SCAN+rVV10, below the bound molecule and every product on the surface that is given. No path to it is given, so the molecule may be held more firmly than these values and rates suggest."]}}}, "inhibitor_on_the_clean_surfaces": {"W(110)": {"whole_molecule": {"held_by": "2 bonds between its O and the face's W, 5 bonds between its C and the face's W and 1 bond between its F and the face's W", "shortest_distances_Å": {"its O to the face's W": 2.0, "its C to the face's W": 2.18, "its F to the face's W": 2.53}, "its_most_stretched_bond": "O–C, by 14%", "bader_charge_of_the_bound_molecule_e": -1.67, "binding_energy_eV": {"r²SCAN+rVV10": -3.76, "rev-vdW-DF2": -3.19, "optB88-vdW": -3.19, "spread": "0.57 eV (15%)"}, "vibrations": "calculated", "desorption": {"log10_prefactor_per_second_at_250_C": 20.1, "log10_rate_constant_per_second": {"r²SCAN+rVV10": [-24.6, -16.0, -10.2], "rev-vdW-DF2": [-17.8, -10.5, -5.6], "optB88-vdW": [-17.8, -10.5, -5.6], "spread": [6.8, 5.5, 4.6]}}}, "fastest_reaction_by_r²SCAN+rVV10_at_250_C": {"equation": "Hhfac → hfac* + H*, by O–H scission", "doubts": ["Some of these results are doubtful; see the notes after them."], "sort": "scission of its O–H bond", "lengths_at_its_top_Å": {"O–H, parting": 1.18}, "bader_charge_of_the_gas's_atoms_at_its_end_e": -2.72, "barrier_eV": {"r²SCAN+rVV10": 0.91, "rev-vdW-DF2": 0.89, "optB88-vdW": 0.94, "spread": "0.05 eV (5%)"}, "top_eV": {"r²SCAN+rVV10": -2.85, "rev-vdW-DF2": -2.3, "optB88-vdW": -2.25, "spread": "0.60 eV (21%)"}, "vibrations": "calculated", "log10_prefactor_per_second_at_250_C": 13.7, "notes_on_the_results": {"doubts": ["Its reaction energy is that of a lower form of the product, to which no way was calculated."]}}, "log10_rate_of_the_fastest_reaction_per_site_per_second": {"r²SCAN+rVV10": [4.5, 5.2, 5.2], "rev-vdW-DF2": [4.6, 5.2, 5.2], "optB88-vdW": [4.2, 5.1, 5.2], "spread": [0.4, 0.1, 0.0]}, "other_reactions": [{"equation": "Hhfac → C₅HF₆O₂* + H*, by C–H scission"}]}, "Si₃N₄": {"cell": "1.16 nm², 105 atoms before the gas, 1×1 k-points and 570 eV", "whole_molecule": {"held_by": "1 hydrogen bond between its O and the face's H", "shortest_distances_Å": {"its O to the face's H": 2.14}, "bader_charge_of_the_bound_molecule_e": -0.13, "binding_energy_eV": {"r²SCAN+rVV10": -0.87, "rev-vdW-DF2": -0.73, "optB88-vdW": -0.96, "HSE06-D3(BJ)": -0.75, "ωB97M-V": -0.87, "spread": "0.23 eV (26%)"}, "vibrations": "calculated", "desorption": {"log10_prefactor_per_second_at_250_C": 18.1, "log10_rate_constant_per_second": {"r²SCAN+rVV10": [9.0, 10.8, 11.9], "rev-vdW-DF2": [10.7, 12.1, 13.1], "optB88-vdW": [7.9, 9.8, 11.2], "HSE06-D3(BJ)": [10.4, 11.9, 12.8], "ωB97M-V": [9.0, 10.7, 11.9], "spread": [2.8, 2.3, 1.9]}}}, "fastest_reaction_by_r²SCAN+rVV10_at_250_C": {"equation": "Hhfac → C₅HO₂F₆* + H*", "doubts": ["Some of these results are doubtful; see the notes after them."], "sort": "a reaction in which its O–H bond parts", "bader_charge_of_the_gas's_atoms_at_its_end_e": -0.44, "vibrations": "calculated", "notes_on_the_results": {"doubts": ["No barrier was found on the path to its product. By r²SCAN+rVV10 at 250 °C its product mostly falls back, so its rate rests on the assumed further step, and would be higher if that is quicker."]}}, "log10_rate_of_the_fastest_reaction_per_site_per_second": {"r²SCAN+rVV10": [3.1, 0.0, -0.5], "rev-vdW-DF2": [1.1, -1.5, -1.3], "optB88-vdW": [4.6, 1.3, 0.4], "HSE06-D3(BJ)": [1.9, -0.9, -1.4], "ωB97M-V": [3.5, 0.4, -0.1], "spread": [3.5, 2.8, 1.8]}, "other_reactions": [{"equation": "Hhfac → hfac* + H*, by O–H scission, opening one of the face's Si–N bonds", "notes_on_the_results": {"doubts": ["At 250 °C its product mostly falls back."]}}, {"equation": "NH₂* + Hhfac → hfac* + NH₃", "doubts": ["Some of these results are doubtful; see the notes after them."], "r²SCAN+rVV10": {"top_eV": -0.09, "reaction_energy_with_the_by_product_in_the_gas_eV": -0.66}, "notes_on_the_results": {"doubts": ["Another proposed path, which might be lower, came to nothing in DFT.", "A path with a saddle 0.13 eV lower was passed over, for its poorer product or its other stages."]}}]}}, "inhibitor_layers": {"W(110)": {"form": "a layer of C₅HO₂F₆ from Hhfac, held by C–W, O–W and F–W bonds (Hhfac → C₅HO₂F₆* + ½ H₂)", "molecules_in_the_cell": 3, "molecules_per_nm2": 2.0, "height_Å": 4.3, "bonds_to_the_face": {"O–W": {"for_each_molecule": 4.0, "mean_Å": 2.13}, "C–W": {"for_each_molecule": 4.0, "mean_Å": 2.33}, "F–W": {"for_each_molecule": 1.0, "mean_Å": 2.45}}, "share_of_the_face_hidden_from_above": 0.83, "widest_opening_from_above_Å": 2.6, "widest_opening_with_one_missing_Å": 5.0, "energy_of_adding_the_first_eV": {"r²SCAN+rVV10": -4.16, "rev-vdW-DF2": -3.62, "optB88-vdW": -3.68, "spread": "0.54 eV (13%)"}, "loss_by_H₂O": {"equation": "C₅HF₆O₂* + H₂O → Hhfac + OH*", "top_eV": {"r²SCAN+rVV10": -0.49, "rev-vdW-DF2": -0.4, "optB88-vdW": -0.39, "spread": "0.10 eV (20%)"}, "note": "In r²SCAN+rVV10 its top is crossed far faster than this, and the rate is set by the escape of what leaves.", "reaction_energy_with_the_by_product_adsorbed_eV": {"r²SCAN+rVV10": -0.68, "rev-vdW-DF2": -0.55, "optB88-vdW": -0.57, "spread": "0.13 eV (19%)"}, "reaction_energy_with_the_by_product_in_the_gas_eV": {"r²SCAN+rVV10": 3.03, "rev-vdW-DF2": 2.57, "optB88-vdW": 2.67, "spread": "0.46 eV (15%)"}, "vibrations": "calculated", "log10_rate_per_molecule_per_second": {"r²SCAN+rVV10": [-29.3, -20.6, -15.8], "rev-vdW-DF2": [-22.4, -16.0, -12.0], "optB88-vdW": [-23.9, -17.0, -12.8], "spread": [6.9, 4.6, 3.8]}}}, "Si₃N₄": {"form": "a layer of C₅HO₂F₆ from Hhfac, held by O–Si bonds, in place of some of the face's NH₂ (Hhfac + NH₂* → C₅HO₂F₆* + NH₃)", "molecules_in_the_cell": 2, "molecules_per_nm2": 1.7, "height_Å": 3.5, "bonds_to_the_face": {"O–Si": {"for_each_molecule": 1.0, "mean_Å": 1.7}}, "hydrogen_bonds": {"the face's N–H to its O": {"for_each_molecule": 1.5, "mean_Å": 2.23}}, "share_of_the_face_hidden_from_above": 0.69, "widest_opening_from_above_Å": 2.4, "widest_opening_with_one_missing_Å": 6.9, "face's_protons_left_in_the_cell": {"N–H": 11}, "energy_of_adding_the_first_eV": {"r²SCAN+rVV10": -0.68, "rev-vdW-DF2": -0.58, "optB88-vdW": -0.8, "HSE06-D3(BJ)": -0.65, "ωB97M-V": -0.82, "spread": "0.24 eV (35%)"}, "loss_by_heat": {"equation": "C₅HF₆O₂* + H* → Hhfac", "top_eV": {"r²SCAN+rVV10": 3.82, "rev-vdW-DF2": 3.54, "optB88-vdW": 3.62, "HSE06-D3(BJ)": 3.85, "ωB97M-V": 3.95, "spread": "0.41 eV (11%)"}, "reaction_energy_with_the_by_product_in_the_gas_eV": {"r²SCAN+rVV10": 4.19, "rev-vdW-DF2": 3.77, "optB88-vdW": 4.16, "HSE06-D3(BJ)": 4.08, "ωB97M-V": 4.38, "spread": "0.61 eV (15%)"}, "vibrations": "calculated", "log10_rate_per_molecule_per_second": {"r²SCAN+rVV10": [-31.8, -23.1, -17.3], "rev-vdW-DF2": [-28.5, -20.5, -15.1], "optB88-vdW": [-30.1, -21.4, -15.8], "HSE06-D3(BJ)": [-32.1, -23.4, -17.5], "ωB97M-V": [-33.4, -24.4, -18.4], "spread": [4.9, 3.9, 3.3]}}, "loss_by_H₂O": {"equation": "C₅HF₆O₂* + H₂O → Hhfac + OH*", "top_eV": {"r²SCAN+rVV10": 0.75, "rev-vdW-DF2": 0.77, "optB88-vdW": 0.78, "HSE06-D3(BJ)": 0.89, "ωB97M-V": 0.97, "spread": "0.22 eV (29%)"}, "reaction_energy_with_the_by_product_in_the_gas_eV": {"r²SCAN+rVV10": 0.18, "rev-vdW-DF2": 0.11, "optB88-vdW": 0.4, "HSE06-D3(BJ)": 0.17, "ωB97M-V": 0.4, "spread": "0.29 eV (161%)"}, "vibrations": "calculated", "log10_rate_per_molecule_per_second": {"r²SCAN+rVV10": [-8.9, -7.1, -5.8], "rev-vdW-DF2": [-9.1, -7.2, -5.9], "optB88-vdW": [-9.3, -7.3, -6.0], "HSE06-D3(BJ)": [-10.6, -8.4, -6.9], "ωB97M-V": [-11.5, -9.1, -7.5], "spread": [2.6, 2.0, 1.7]}}}}, "precursor_on_a_full_layer": {"W(110)": {"cell": "1.48 nm², with 126 atoms in the slab and its layer, 2×2 k-points and a cutoff of 570 eV", "not_searched": ["No further reaction was searched, since in the learned potential the precursor reacts freely with the face itself."], "whole_molecule": {"held_by": "no bond or hydrogen bond, going by distances", "shortest_distances_Å": {"its H to the face's W": 2.4}, "height_of_its_Hf_above_the_undisturbed_layer's_highest_heavy_atom_Å": 2.0, "bader_charge_of_the_bound_molecule_e": 0.25, "binding_energy_eV": {"r²SCAN+rVV10": -1.06, "rev-vdW-DF2": -0.82, "optB88-vdW": -1.17, "spread": "0.35 eV (33%)"}, "vibrations": "estimated", "desorption": {"log10_prefactor_per_second_at_250_C": 19.1, "log10_rate_constant_per_second": {"r²SCAN+rVV10": [7.8, 10.0, 11.4], "rev-vdW-DF2": [10.7, 12.3, "at once"], "optB88-vdW": [6.5, 8.9, 10.5], "spread": [4.2, 3.4, null]}}}, "fastest_reaction_by_r²SCAN+rVV10_at_250_C": {"equation": "HfCp(NMe₂)₃ → C₁₁H₂₂HfN₃* + H*, by C–H scission", "doubts": ["Some of these results are doubtful; see the notes after them."], "sort": "scission of one of its C–H bonds", "lengths_at_its_top_Å": {"C–H, parting": 1.6}, "barrier_eV": {"r²SCAN+rVV10": 0.5, "rev-vdW-DF2": 0.55, "optB88-vdW": 0.61, "spread": "0.11 eV (22%)"}, "top_eV": {"r²SCAN+rVV10": -0.56, "rev-vdW-DF2": -0.27, "optB88-vdW": -0.57, "spread": "0.30 eV (54%)"}, "reaction_energy_eV": {"r²SCAN+rVV10": -1.54, "rev-vdW-DF2": -1.33, "optB88-vdW": -1.66, "spread": "0.33 eV (21%)"}, "vibrations": "estimated", "log10_prefactor_per_second_at_250_C": 11.5, "notes_on_the_results": {"doubts": ["By r²SCAN+rVV10 at 250 °C its H could return within a second, so its rate holds only if that H is carried off.", "Its product has a HfC₁₁H₂₂N₃ with no bond to the face or the layer. Whether that would stay wasn't calculated."]}}, "log10_rate_of_the_fastest_reaction_per_site_per_second": {"r²SCAN+rVV10": [3.9, 2.6, 1.6], "rev-vdW-DF2": [0.7, -0.2, -0.8], "optB88-vdW": [3.9, 2.7, 1.7], "spread": [3.2, 2.9, 2.5]}}}, "precursor_on_a_layer_with_one_molecule_missing": {"W(110)": {"cell": "1.48 nm², with 112 atoms in the slab and its layer, 2×2 k-points and a cutoff of 570 eV", "not_searched": ["No further reaction was searched, since in the learned potential the precursor reacts freely with the face itself."], "whole_molecule": {"held_by": "bonding of its C to the face's W", "shortest_distances_Å": {"its C to the face's W": 2.13}, "height_of_its_Hf_above_the_undisturbed_layer's_highest_heavy_atom_Å": 0.0, "bader_charge_of_the_bound_molecule_e": -0.84, "binding_energy_eV": {"r²SCAN+rVV10": -2.76, "rev-vdW-DF2": -2.33, "optB88-vdW": -2.39, "spread": "0.43 eV (16%)"}, "vibrations": "estimated", "desorption": {"log10_prefactor_per_second_at_250_C": 21.2, "log10_rate_constant_per_second": {"r²SCAN+rVV10": [-12.0, -5.7, -1.4], "rev-vdW-DF2": [-6.9, -1.5, 2.1], "optB88-vdW": [-7.7, -2.1, 1.6], "spread": [5.1, 4.2, 3.5]}}}, "fastest_reaction_by_r²SCAN+rVV10_at_250_C": {"equation": "HfCp(NMe₂)₃ → C₁₁H₂₂HfN₃* + H*, by C–H scission", "doubts": ["Some of these results are doubtful; see the notes after them."], "sort": "scission of one of its C–H bonds", "lengths_at_its_top_Å": {"C–H, parting": 1.56}, "barrier_eV": {"r²SCAN+rVV10": 1.08, "rev-vdW-DF2": 1.1, "optB88-vdW": 1.16, "spread": "0.08 eV (7%)"}, "reaction_energy_eV": {"r²SCAN+rVV10": -3.11, "rev-vdW-DF2": -2.48, "optB88-vdW": -2.54, "spread": "0.63 eV (20%)"}, "vibrations": "estimated", "log10_prefactor_per_second_at_250_C": 13.2, "notes_on_the_results": {"doubts": ["Its saddle wasn't followed down to the reactants and the products."]}}, "log10_rate_of_the_fastest_reaction_per_site_per_second": {"r²SCAN+rVV10": [1.0, 3.2, 4.0], "rev-vdW-DF2": [0.7, 3.1, 4.0], "optB88-vdW": [0.0, 2.5, 3.8], "spread": [1.0, 0.7, 0.2]}}, "Si₃N₄": {"cell": "1.16 nm², with 116 atoms in the slab and its layer, 1×1 k-points and a cutoff of 570 eV", "not_searched": ["The clean face's reaction HfCp(NMe₂)₃ → HfC₁₁H₂₃N₃*, with new covalent bonds wasn't searched here.", "The clean face's reaction N–H* + HfCp(NMe₂)₃ → N–Hf(NMe₂)₃* + CpH wasn't searched here."], "whole_molecule": {"held_by": "no bond or hydrogen bond, going by distances", "shortest_distances_Å": {"its H to an inhibitor's F": 2.43}, "height_of_its_Hf_above_the_undisturbed_layer's_highest_heavy_atom_Å": 0.2, "bader_charge_of_the_bound_molecule_e": 0.03, "binding_energy_eV": {"r²SCAN+rVV10": -1.16, "rev-vdW-DF2": -0.97, "optB88-vdW": -1.4, "HSE06-D3(BJ)": -1.14, "spread": "0.43 eV (37%)"}, "vibrations": "estimated", "desorption": {"log10_prefactor_per_second_at_250_C": 19.1, "log10_rate_constant_per_second": {"r²SCAN+rVV10": [6.6, 9.0, 10.6], "rev-vdW-DF2": [8.9, 10.9, 12.2], "optB88-vdW": [3.8, 6.7, 8.7], "HSE06-D3(BJ)": [6.8, 9.2, 10.8], "spread": [5.1, 4.2, 3.5]}}}, "fastest_reaction_by_r²SCAN+rVV10_at_250_C": {"equation": "N–H* + HfCp(NMe₂)₃ → N–Hf(C₅H₅)(NMe₂)₂* + HNMe₂", "sort": "exchange of its NMe₂ with the face's N–H", "lengths_at_its_top_Å": {"N–H, parting": 1.3, "H–N, forming": 1.32, "Hf–N, forming": 2.59}, "barrier_eV": {"r²SCAN+rVV10": 0.72, "rev-vdW-DF2": 0.72, "optB88-vdW": 0.74, "HSE06-D3(BJ)": 0.69, "spread": "0.05 eV (7%)"}, "reaction_energy_with_the_by_product_in_the_gas_eV": {"r²SCAN+rVV10": -0.62, "rev-vdW-DF2": -0.5, "optB88-vdW": -0.82, "HSE06-D3(BJ)": -0.8, "spread": "0.32 eV (52%)"}, "desorption_barrier_of_the_by_product_eV": {"r²SCAN+rVV10": 0.47, "rev-vdW-DF2": 0.27, "optB88-vdW": 0.42, "HSE06-D3(BJ)": 0.29, "spread": "0.20 eV (43%)"}, "vibrations": "calculated and estimated", "log10_prefactor_per_second_at_250_C": 11.1}, "log10_rate_of_the_fastest_reaction_per_site_per_second": {"r²SCAN+rVV10": [1.2, 0.2, -0.5], "rev-vdW-DF2": [-1.1, -1.7, -2.1], "optB88-vdW": [3.1, 2.2, 1.2], "HSE06-D3(BJ)": [1.3, 0.2, -0.4], "spread": [4.2, 3.9, 3.3]}}}, "comparison": {"about": "These are calculated steps on ideal slabs, and no forecast of whether or where a film grows, even where the methods agree. A rule that we built on such steps called 22 of 50 published cases of selective deposition rightly (44%), where always saying “no selectivity” gets 25. What follows comes from the same states as the rates above. The precursor's uptake is how often an empty site gains it for at least a second. Where the bound molecule stays that long, every collision is assumed to count, less any that a calculated saddle before that state turns back. Otherwise it's the collisions times the chance of its likeliest reaction that leaves its central atom there. It has a range where a product can fall back or carry that atom off, or where the whole molecule, if it ignored its neighbours, would fill most sites but leaves within a second, as the further step that uses that state up takes a second or no time. Where r²SCAN+rVV10 has a by-product leave within that second, its calculated exit is the further step, and gives no range. By our own criterion the inhibitor stays where a lone molecule takes the layer's form within 100 s at 100 Pa, and then can't return to the gas within a second. A form that loses an H to a metal, or an acidic one to a bare metallic nitride's N or a metal's adsorbed O (whose hop to the metal is assumed), stays instead unless it's over 0.2 eV uphill in free energy, with that H adsorbed or gone as H₂ at 0.1 Pa, and always where we lack the H's energy. The layer is then taken to be complete, unless heat removes one of its molecules, or takes one over the top of a scission on a metal (other than a β hydrogen's), within a second, which may only thin it, and the precursor then has no rate. Nor has it where a form that wouldn't last crosses such a top, or loses one of two fragments other than H, sooner than it returns to the gas. Otherwise, where no form stays the surface is taken to be clean, though a few molecules may still break there, and where only another form does, whose layer wasn't calculated, the precursor has no rate. A layer is full by our own cut-off on what a further molecule gains, and a missing molecule's site is as it was before the inhibitor came. Further bonds, cross-links and reactions of a molecule's leftover ligands are left out, and only a few sorts of loss were searched. A form that has given off a by-product is assumed not to return, though on a hydroxylated oxide it might, by taking a neighbouring OH's proton.", "the_inhibitor's_fate": {"W(110)": {"note": "These leave out its decomposition, which has no calculated rate.", "r²SCAN+rVV10": ["stays unless it decomposes", "stays unless it decomposes", "stays unless it decomposes"], "rev-vdW-DF2": ["stays unless it decomposes", "stays unless it decomposes", "stays unless it decomposes"], "optB88-vdW": ["stays unless it decomposes", "stays unless it decomposes", "stays unless it decomposes"]}, "Si₃N₄": {"r²SCAN+rVV10": ["stays", "stays", "stays"], "rev-vdW-DF2": ["stays", "stays", "stays"], "optB88-vdW": ["stays", "stays", "stays"], "HSE06-D3(BJ)": ["stays", "stays", "stays"], "ωB97M-V": ["stays", "stays", "stays"]}}, "log10_of_the_precursor's_uptake_on_W(110)_over_that_on_Si₃N₄": {"without the inhibitor": {"r²SCAN+rVV10": [2.6, 3.7, 4.4], "rev-vdW-DF2": [4.7, 5.4, 5.8], "optB88-vdW": [1.1, 2.4, 3.3], "spread": [3.6, 3.0, 2.5]}}, "at_250_C": {"the inhibitor": "By r²SCAN+rVV10, on W(110) the inhibitor stays unless it decomposes, and on Si₃N₄ it stays. On W(110) one more molecule would still lower the free energy, by about 1.2 eV, so a real layer is probably denser, and may block better. On W(110) no rate is given for the layer's loss by heat.", "without the inhibitor": "By r²SCAN+rVV10, on W(110) the precursor binds by 4.5 eV and stays, and is assumed to be taken up at every collision, which is an upper limit, as any barrier on its way in is left out. On W(110) its bound state already has a bond far longer than in the gas, and so is partly reacted. On Si₃N₄ the precursor is taken up by reacting (N–H* + HfCp(NMe₂)₃ → N–Hf(C₅H₅)(NMe₂)₂* + HNMe₂), at about 10^0 s⁻¹. On Si₃N₄ a reaction whose path wasn't found could be faster. Its calculated uptake is at least tenfold faster on W(110) by all 3 methods. It's over 1 s⁻¹ on both by r²SCAN+rVV10 and optB88-vdW."}}, "run_times": {"about": "Measured hours of all the calculations that this pair draws on, most of which other records share. A card is a GPU.", "programs": ["dft", "dft", "PET-MAD-S 1.6.0", "dft-python", "simple-dftd3 1.7"], "r²SCAN+rVV10": {"core_hours": 1848.37, "card_hours": 0.26}, "rev-vdW-DF2": {"core_hours": 142.16}, "optB88-vdW": {"core_hours": 153.91}, "HSE06-D3(BJ)": {"core_hours": 2.28, "card_hours": 0.27}, "ωB97M-V": {"core_hours": 2.67, "card_hours": 0.32}, "searches, and other runs": {"core_hours": 612.75, "card_hours": 0.27}}}